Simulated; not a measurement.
{"formula": "YPd4P2", "space_group": "Cmmm", "property": "orbital make-up of the electronic states", "method": {"name": "r²SCAN, with Löwdin's projections of the states", "program": "our DFT code", "known_error": "In our tests on 61 crystals, our DFT code and VASP agreed within 0.05 eV on a centre and 1 point on a share nine times in ten, but another choice of orbitals often changes a share by 10 to 60% of itself, and typically moves a centre by 0.1 eV, or by 0.3 for an early metal's d and 0.7 for a metal's p."}, "notes": ["Our DFT code projects the states on free atoms' orbitals, made orthogonal by Löwdin's method, and our own script averages over energy, so counts and shares are approximate.", "A shell's centre is the mean energy of the middle 80% of its filled states, over all its element's atoms, and its marks are the means around their 10% and 90% points. Its count includes its share of the bonds, so a formally empty shell has one too.", "Energies are from the Fermi level, and states are counted down to −12 eV, or −17 for Y 4d and P 3p. A shell may have gaps between its marks, so its centre is a mean and needn't be a level. Weight in a distant band can pull a mark far out, and the centre too.", "Densities of states are of both spins, and are converged to about 5%, except beside narrow peaks and in dips. Those at the Fermi level are averaged over about 0.1 eV, so beside a steep edge they take in its tail.", "The rest of the states lies in shells that aren't named, such as most elements' outer s, or in no orbital, as between the atoms. Most metals' empty p shells aren't projected on, so their neighbours' counts and shares take in part of that weight.", "The d shell of Y is wide enough to take in part of the neighbours' states, so its weight in the filled states and at the Fermi level can be too high."], "caution": "The crystal's structure or ground state is in some doubt; see the notes after the results.", "structure": {"cell": {"a": 4.121, "b": 13.056, "c": 4.159}, "sites": [["Y", "2a", 0, 0, 0], ["Pd", "4i", 0, 0.3296, 0], ["Pd", "4j", 0, 0.1743, 0.5], ["P", "4j", 0, 0.415, 0.5]], "relaxed_in": "r²SCAN", "starting_structure": "a calculated one from the Alexandria database"}, "values": {"filled_shells": {"Y 4d": {"electrons_per_atom": 2.0, "centre_eV": -3.45, "lower_mark_eV": -9.1, "upper_mark_eV": -0.5}, "Pd 4d": {"electrons_per_atom": 9.3, "centre_eV": -3.4, "lower_mark_eV": -5.5, "upper_mark_eV": -1.5}, "P 3p": {"electrons_per_atom": 3.6, "centre_eV": -5.21, "lower_mark_eV": -7.9, "upper_mark_eV": -1.1}}, "states_at_the_fermi_level_per_eV_per_atom": 0.36, "mean_states_per_eV_per_atom_in_ranges_from_the_fermi_level": {"−1.5 to 0 eV": 0.56, "−0.3 to 0 eV": 0.34, "0 to 0.3 eV": 0.38, "0 to 1.5 eV": 0.33}, "shares_at_the_fermi_level_percent": {"Pd 4d": 40, "P 3p": 19, "Y 4d": 17, "the rest": 23}, "states_at_the_fermi_level_per_eV_per_atom_of_its_element": {"Y 4d": 0.43, "Pd 4d": 0.26, "P 3p": 0.25}}, "ground_state": {"method": "r²SCAN", "program": "our DFT code", "energy_above_hull_meV_per_atom": 40, "magnetic_order": "none"}, "notes_on_the_results": {"notes": ["Within 1.5 eV of the Fermi level the density of states, per eV and atom and averaged over about 0.1 eV, is highest (0.85) at −0.80 eV. Within 1.5 eV of the Fermi level it is lowest (0.28) at the upper end of that range.", "The remaining notes are on the crystal's structure and ground state.", "The crystal lies 40 meV per atom above another structure of this formula, one built by analogy with a form of CePt₄P₂, in space group Pnma."]}, "run_times": {"this_property": ["Our DFT code, r²SCAN single point with density of states (7 atoms, 9×9×9 k-mesh, 4,624-point k-mesh for the density of states): 40 s on 16 vCPUs (Intel Xeon)."]}}